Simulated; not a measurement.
{"formula": "C4H3N3O", "space_group": "Pna2_1", "property": "electric field gradients and quadrupole couplings", "method": {"name": "r²SCAN+rVV10", "program": "dft", "known_error": "In our tests on 74 crystals, 83 quadrupole couplings of various elements lay typically 10% from the measured ones, and within 25% four times in five, though small ones can be far off."}, "notes": ["The gradients are for atoms at rest. Vzz is the tensor's principal value of largest size. A coupling is the size of eQVzz/h, for the isotope's tabulated quadrupole moment Q (Stone, IAEA, INDC(NDS)-0833, 2021). A site's number counts its element's sites in the structure's order.", "Our tests had no ²H, and no ¹⁴N in a molecule. Where water or a CH₃, NH₃ or NH₄ group turns, a measured coupling is an average, and can be far smaller.", "The remaining notes are on the crystal's structure and ground state.", "In a crystal of molecules, the gap in r²SCAN+rVV10 was typically 35 to 45% narrower than by G₀W₀ in our tests."], "caution": "Some of these results are doubtful; see the notes after them.", "values": {"sites": {"C1": {"Vzz_1e21_V_per_m2": -2.75, "asymmetry": 0.36}, "C2": {"Vzz_1e21_V_per_m2": -2.02, "asymmetry": 0.4}, "C3": {"Vzz_1e21_V_per_m2": -3.29, "asymmetry": 0.03}, "C4": {"Vzz_1e21_V_per_m2": -2.86, "asymmetry": 0.97}, "H1": {"Vzz_1e21_V_per_m2": 2.52, "asymmetry": 0.18, "isotope": "2H", "quadrupole_coupling_size_MHz": 0.174, "highest_NQR_line_MHz": 0.138}, "H2": {"Vzz_1e21_V_per_m2": 2.63, "asymmetry": 0.1, "isotope": "2H", "quadrupole_coupling_size_MHz": 0.182, "highest_NQR_line_MHz": 0.141}, "H3": {"Vzz_1e21_V_per_m2": 2.3, "asymmetry": 0.2, "isotope": "2H", "quadrupole_coupling_size_MHz": 0.159, "highest_NQR_line_MHz": 0.127}, "O": {"Vzz_1e21_V_per_m2": 12.7, "asymmetry": 0.55, "isotope": "17O", "quadrupole_coupling_size_MHz": 7.84, "highest_NQR_line_MHz": 2.23}, "N1": {"Vzz_1e21_V_per_m2": -4.46, "asymmetry": 0.6, "Vzz_axis": "at 90° to the line to its nearest atom, an H", "isotope": "14N", "quadrupole_coupling_size_MHz": 2.2, "highest_NQR_line_MHz": 1.98}, "N2": {"Vzz_1e21_V_per_m2": -7.5, "asymmetry": 0.71, "Vzz_axis": "towards a neighbouring C", "isotope": "14N", "quadrupole_coupling_size_MHz": 3.71, "highest_NQR_line_MHz": 3.44}, "N3": {"Vzz_1e21_V_per_m2": -3.72, "asymmetry": 0.95, "Vzz_axis": "at 90° to the line to its nearest atom, an H", "isotope": "14N", "quadrupole_coupling_size_MHz": 1.84, "highest_NQR_line_MHz": 1.82}}}, "structure": {"cell": {"a": 12.636, "b": 9.628, "c": 3.55}, "sites": [["C", "4a", 0.1026, 0.2241, 0], ["C", "4a", 0.1451, 0.4295, 0.2608], ["C", "4a", 0.1645, 0.8676, 0.8865], ["C", "4a", 0.2343, 0.3422, 0.2516], ["H", "4a", 0.0107, 0.6157, 0.5383], ["H", "4a", 0.0564, 0.1436, 0.8659], ["H", "4a", 0.2427, 0.6386, 0.5209], ["O", "4a", 0.1328, 0.5513, 0.3853], ["N", "4a", 0.0651, 0.3494, 0.0982], ["N", "4a", 0.0805, 0.8911, 0.0033], ["N", "4a", 0.2034, 0.2165, 0.0918]], "relaxed_in": "r²SCAN+rVV10", "starting_structure": "a measured one from the Crystallography Open Database"}, "ground_state": {"method": "r²SCAN+rVV10", "program": "dft", "energy_above_hull_meV_per_atom": 226, "magnetic_order": "none"}, "notes_on_the_results": {"notes": ["By Löwdin's projections, N1's p orbital along the axis of Vzz holds 1.50 electrons, and the two across it 1.25 each on average; N2's p orbital along the axis of Vzz holds 1.48 electrons, and the two across it 1.13 each on average; N3's p orbital along the axis of Vzz holds 1.46 electrons, and the two across it 1.25 each on average. These counts move charge from anions to cations, so they compare only between sites with like neighbours, and to about 0.03 electron. In our tests such counts followed large changes of a gradient, but not always those of about 10%.", "Where the asymmetry is near 1, Vzz's sign and axis say little."]}, "run_times": {"this_property": ["r²SCAN+rVV10 single point with electric field gradients (44 atoms, 96 k-points): 16 s on 16 vCPUs (AMD EPYC).", "r²SCAN+rVV10 single point (44 atoms, 96 k-points): 36 s on 16 vCPUs (Intel Xeon).", "Together these used 14 vCPU-minutes."]}}